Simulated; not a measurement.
{"formula": "CrO3", "space_group": "Pnma", "property": "orbital make-up of the electronic states", "method": {"name": "r²SCAN+rVV10, with Löwdin's projections of the states", "program": "our DFT code", "known_error": "In our tests on 61 crystals, our DFT code and VASP agreed within 0.05 eV on a centre and 1 point on a share nine times in ten, but another choice of orbitals often changes a share by 10 to 60% of itself, and typically moves a centre by 0.1 eV, or by 0.3 for an early metal's d and 0.7 for a metal's p."}, "notes": ["Our DFT code projects the states on free atoms' orbitals, made orthogonal by Löwdin's method, and our own script averages over energy, so counts and shares are approximate.", "A shell's centre is the mean energy of the middle 80% of its filled states, over all its element's atoms, and its marks are the means around their 10% and 90% points. Its count includes its share of the bonds, so a formally empty shell has one too.", "What a shell has below the lowest energy that is counted, as in the 2s bands of N, O and F, is left out, so its count can be short.", "Energies are from the valence-band top, and states are counted down to −12 eV. A shell may have gaps between its marks, so its centre is a mean and needn't be a level. Weight in a distant band can pull a mark far out, and the centre too.", "The shares of the highest filled and the lowest empty state are means over any states that are degenerate with them. Those within 0.3 eV can differ, since a flatter band nearby can outweigh that state.", "The rest of the states lies in shells that aren't named, such as most elements' outer s, or in no orbital, as between the atoms. Most metals' empty p shells aren't projected on, so their neighbours' counts and shares take in part of that weight.", "The remaining notes are on the crystal's structure and ground state.", "The gap in r²SCAN+rVV10 is typically 20 to 30% too narrow, by our tests."], "values": {"filled_shells": {"Cr 3d": {"electrons_per_atom": 3.9, "centre_eV": -3.8, "lower_mark_eV": -5.2, "upper_mark_eV": -2.4}, "O 2p": {"electrons_per_atom": 4.5, "centre_eV": -2.37, "lower_mark_eV": -4.7, "upper_mark_eV": -0.4}}, "shares_within_0.3_eV_of_the_valence_band_top_percent": {"O 2p": 99, "Cr 3d": 1, "the rest": 1}, "shares_within_0.3_eV_of_the_conduction_band_bottom_percent": {"Cr 3d": 66, "O 2p": 29, "the rest": 5}, "shares_of_the_highest_filled_state_percent": {"O 2p": 99, "the rest": 1}, "shares_of_the_lowest_empty_state_percent": {"Cr 3d": 70, "O 2p": 25, "the rest": 4}}, "structure": {"cell": {"a": 5.573, "b": 7.77, "c": 5.006}, "sites": [["Cr", "4c", 0.2366, 0.25, 0.0595], ["O", "4c", 0.0305, 0.25, 0.3165], ["O", "8d", 0.1988, 0.088, 0.8786]], "relaxed_in": "r²SCAN+rVV10", "starting_structure": "a calculated one from the Materials Project"}, "ground_state": {"method": "r²SCAN+rVV10", "program": "our DFT code", "energy_above_hull_meV_per_atom": 64, "magnetic_order": "none"}, "notes_on_the_results": {"notes": ["The remaining notes are on the crystal's structure and ground state.", "The crystal's relaxation began in space group Pna2_1 with 16 atoms in the primitive cell, and ended within 0.03 Å of the higher symmetry of space group Pnma.", "Another structure of this formula, one from the Materials Project in space group Ama2, lies 21 meV per atom below the crystal."]}, "run_times": {"this_property": ["Our DFT code, r²SCAN+rVV10 single point with density of states (16 atoms, 100 k-points, 770-point k-mesh for the density of states): 16 s on 16 vCPUs (AMD EPYC)."]}}